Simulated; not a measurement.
{"formula": "MgCo2B2", "space_group": "Fddd", "property": "Bader charges", "method": {"name": "r²SCAN, with Bader's analysis of the density", "program": "our DFT code", "known_error": "In our tests on over 100 crystals, our DFT code's and VASP's mean charges of an element differed by 0.01 e in the median, and by about 0.3 e at most, in perchlorates, where our DFT code's match a calculation with all the electrons."}, "notes": ["A Bader charge is not an oxidation state: in a salt it's usually smaller, and in an alloy it also counts how the atoms share the space.", "Our own script averages the atoms' charges, and gives any maximum of the density on a bond between two like atoms of a non-metal or metalloid to those atoms.", "Electrons between the atoms, as in an electride, count as an atom's unless the density has a maximum there.", "The remaining notes are on the crystal's structure and ground state.", "r²SCAN puts the magnetic metals Cr, Fe and Co too low in energy beside many of their compounds, so one that has been made can seem unstable, most of all where that element is among its competing phases."], "caution": "The crystal's structure or ground state is in some doubt; see the notes after the results.", "values": {"mean_charges_e": {"Mg": 1.66, "Co": -0.44, "B": -0.39}, "mean_basin_volumes_Å3": {"Mg": 5.8, "Co": 13.3, "B": 10.7}}, "structure": {"origin_choice": 2, "cell": {"a": 5.097, "b": 8.277, "c": 10.219}, "sites": [["Mg", "8a", 0.125, 0.125, 0.125], ["Co", "16g", 0.125, 0.125, 0.5034], ["B", "16f", 0.125, 0.4404, 0.125]], "relaxed_in": "r²SCAN", "starting_structure": "a guess, made by putting other elements into a structure that a learned potential had relaxed, and scaling its cell"}, "ground_state": {"method": "r²SCAN", "program": "our DFT code", "energy_above_hull_meV_per_atom": 83, "magnetic_order": "none"}, "notes_on_the_results": {"notes": ["The remaining notes are on the crystal's structure and ground state.", "Another structure of this formula, one from OQMD in space group I4/mmm, lies 69 meV per atom below the crystal."]}, "run_times": {"this_property": ["Our DFT code, r²SCAN single point with Bader charges (10 atoms, 800 k-points): 75 s on 4 vCPUs (Intel Xeon)."]}}